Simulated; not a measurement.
{"material": "amorphous Fe₇₂B₂₃Cu₅", "nominal_atomic_percent": {"B": 23.0, "Cu": 5.0, "Fe": 72.0}, "how_its_cells_were_made": "The learned potential PET-OMat-S 1.0 cooled 4 melts of about 100 atoms (starting temperature 2400 to 2600 K) at 66 to 71 K/ps, with its pressure corrected to DFT's, to 45% of their starting temperature, and then to 300 K in a few ps. VASP, in r²SCAN at one k-point, with collinear spin from a ferromagnetic start, then relaxed each glass's atoms and volume at 0 K. So fast a quench leaves more disorder than a real glass has, and the composition may really crystallise or unmix.", "cell": "Number 1 of 4. One cell's values scatter about the glass's.", "atoms_in_the_cell": {"B": 23, "Cu": 5, "Fe": 72}, "structure": {"method": "A learned potential's quench, relaxed in r²SCAN by VASP.", "cubic_cell_side_angstrom": 10.121, "positions_angstrom": {"B": [[4.01, 8.34, 7.4], [8.36, 8.08, 6.97], [6.38, 9.72, 1.45], [2.37, 0.47, 2.14], [5.68, 7.81, 5.19], [2.54, 5.89, 6.54], [2.62, 3.23, 7.96], [8.27, 5.7, 2.26], [6.81, 4.85, 4.27], [5.99, 5.58, 7.63], [3.07, 5.98, 4.84], [2.99, 0.7, 5.64], [1.07, 8.04, 4.57], [4.92, 9.64, 0.47], [4.47, 4.53, 0.08], [0.66, 5.24, 3.18], [3.6, 6.03, 9.65], [0.61, 0.1, 7.76], [5.41, 1.04, 3.96], [9.72, 1.58, 5.19], [9.18, 10.07, 4.57], [1.91, 5.03, 1.84], [7.74, 2.9, 9.22]], "Cu": [[6.99, 2.06, 7.3], [7.81, 6.73, 8.54], [3.05, 0.33, 0.05], [7.14, 9.92, 7.72], [0.02, 8.26, 0.97]], "Fe": [[0.26, 3.61, 4.78], [2.42, 6.98, 8.17], [7.87, 4.43, 7.79], [8.13, 9.16, 2.99], [4.52, 1.13, 1.99], [8.42, 9.96, 0.81], [0.26, 3.44, 2.06], [4.13, 2.03, 7.15], [10.1, 5.64, 1.16], [1.45, 1.8, 8.85], [9.5, 2.73, 7.09], [8.55, 2.26, 0.85], [2.09, 6.94, 3.11], [5.75, 6.13, 9.69], [4.05, 8.05, 9.54], [4.52, 6.44, 6.32], [0.7, 9.44, 3.03], [7.97, 4.76, 0.3], [9.12, 0.14, 6.59], [8.06, 3.59, 2.81], [6.44, 1.14, 9.9], [9.34, 5.84, 6.64], [6.97, 1.26, 2.43], [2.18, 4.46, 9.9], [9.13, 8.82, 8.86], [1.96, 6.88, 0.5], [5.98, 7.87, 7.42], [2.65, 9.89, 7.46], [7.97, 3.58, 5.42], [9.37, 1.43, 3.07], [6.19, 5.32, 2.16], [3.9, 4.82, 8.04], [1.54, 1.98, 6.41], [5.59, 7.76, 1.57], [4.95, 9.91, 5.86], [8.87, 5.43, 4.25], [5.84, 3.67, 8.7], [0.05, 6.42, 9.02], [7.91, 7.21, 1.0], [4.73, 5.0, 4.12], [3.98, 2.25, 4.66], [2.76, 7.95, 5.73], [9.06, 1.13, 8.87], [5.91, 3.05, 3.55], [1.02, 6.02, 5.16], [7.24, 8.99, 5.43], [2.4, 4.25, 3.65], [6.61, 8.68, 9.7], [7.32, 1.23, 4.94], [1.37, 8.97, 9.3], [9.93, 3.6, 9.47], [3.03, 4.05, 5.89], [4.32, 7.36, 3.76], [9.23, 7.99, 5.08], [7.07, 6.24, 5.93], [0.58, 0.72, 0.94], [9.78, 7.14, 3.01], [3.94, 2.54, 9.59], [7.1, 7.01, 3.61], [6.12, 3.21, 0.93], [5.71, 9.27, 3.47], [1.71, 1.71, 3.77], [3.87, 6.0, 1.57], [4.85, 10.11, 8.41], [0.55, 8.09, 7.05], [1.1, 4.55, 7.49], [2.21, 2.38, 1.31], [5.68, 4.01, 6.16], [3.18, 9.69, 3.89], [3.26, 8.68, 1.75], [4.02, 3.65, 2.01], [1.08, 9.91, 5.45]]}}, "density": {"method": "The volume that VASP's r²SCAN gave after the learned potential's quench.", "known_error": "Against 31 measured amorphous metals it was 3% high on average, and its root-mean-square error in a change was 9%.", "g_per_cm3": 7.35}}